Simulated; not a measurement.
{"formula": "Y6RhAl2", "space_group": "P-62m", "property": "magnetic ground state among collinear orders", "method": {"name": "r²SCAN", "program": "dft", "known_error": "On metals with no moment on V to Ni or in an f shell in our tests, it told rightly whether a magnet has a net moment or is an antiferromagnet in 4 of 7, gave moments to 7 of 18 that have no magnetic order, and made weak magnets' moments several times too large. Its competing phases and elements may have used any of our builds. Put on one zero, their energies agreed within 0.13 meV per atom in nine of ten, but about one magnetic run in fifty ended in another state."}, "notes": ["The moments are spins alone, and a site's is that within a sphere whose radius is about 0.4 of its atom's shortest bond.", "A label such as Y1 counts that element's sites, in the structure's order.", "The polarisation is averaged over about 0.1 eV.", "r²SCAN can give a metal moments that are too large, or that the real one lacks, and can choose the wrong order."], "caution": "Some of these results are doubtful; see the notes after them.", "structure": {"cell": {"a": 8.561, "c": 3.809}, "sites": [["Y", "3f", 0.4048, 0, 0], ["Y", "3g", 0.7552, 0, 0.5], ["Rh", "1a", 0, 0, 0], ["Al", "2d", "1/3", "2/3", 0.5]], "relaxed_in": "r²SCAN", "starting_structure": "a calculated one from the Alexandria database"}, "values": {"magnetic_order": "ferromagnetic", "kind_of_order_is_decided_in_this_method": true, "net_moment_μB_per_formula_unit": 2.51, "magnetisation_T": 0.12, "site_moments_μB": {"Y1": 0.24, "Y2": 0.11, "Rh": 0.06, "Al": -0.1}, "spin_polarisation_at_fermi_level_percent": 36, "list_of_orders": [{"order": "parallel spins", "energy_meV_per_magnetic_atom": 0}, {"order": "parallel spins (0.2 μB on only 2/3 of the Y)", "energy_meV_per_magnetic_atom": 17.6}, {"order": "spins opposed in none of the Y1–Y1 pairs at 3.81 Å and all at 6.00 Å (0.3 μB on only 2/3 of the Y)", "energy_meV_per_magnetic_atom": 21}, {"order": "another order (0.2 μB on only 1/3 of the Y)", "energy_meV_per_magnetic_atom": 36}]}, "ground_state": {"method": "r²SCAN", "program": "dft", "energy_above_hull_meV_per_atom": 46}, "notes_on_the_results": {"notes": ["By their coarse meshes of k-points, the list's energies can be several meV off.", "This is the lowest state found from nine collinear starts. The list's distances and energies, per magnetic atom, are from rougher runs with fewer k-points, on the structure relaxed from parallel spins. With the two compared states relaxed and with the full k-points, the best other state lies 15.9 meV per magnetic atom higher. Most of the moment lies outside the spheres of the atoms that count as magnetic, so these energies aren't couplings between those atoms' spins. The list leaves out further states, from +37 up. The atoms that count as magnetic here are half of the Y."]}}